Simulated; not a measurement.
{"formula": "CuGaSe2", "space_group": "I-42d", "property": "point defect", "of": {"defect": "interstitial H"}, "method": {"name": "DD-RSH-CAM supercell at one k-point, with the atoms relaxed from where r²SCAN left them after a search in PBEsol, and corrected for its size, with r²SCAN's changes of energy in a larger supercell of 128 atoms", "program": "VASP 6.6.1, with our DFT code for the band gap and the permittivities, and pydefect 0.10.1 for the correction", "known_error": "Hydrogen's levels were 0.13 eV from measured ones on average in eight semiconductors; those tests had no larger supercell and no relaxation in the hybrid."}, "notes": ["Charges from +1 to −1 were calculated, in a supercell of 48 atoms whose images lie 10.5 Å apart. There, at one mean-value k-point, away from Γ, VASP relaxed 13 defect structures with PBEsol, and then, with r²SCAN, the best at each charge that the defect held. A relaxation stops, often at its first step in the second functional, once it is predicted to gain under 4 meV more in the first or 8 meV in the second, and that gain is counted. One that runs out of steps may have up to 50 meV left. The size correction (after Kumagai and Oba) uses a static permittivity of 11.7 to 12.5 by axis.", "Only its likeliest places were calculated, so a lower one may have been missed. Only the nearest neighbours are listed, so longer bonds may be left out.", "The remaining notes are on the crystal's structure and ground state.", "r²SCAN puts Cu's and Ag's filled d levels too high, so such a compound's gap is typically 0.6 to 1.1 eV too narrow, and can close."], "structure": {"cell": {"a": 5.608, "c": 11.099}, "sites": [["Cu", "4a", 0, 0, 0], ["Ga", "4b", 0, 0, 0.5], ["Se", "8d", 0.2464, 0.25, 0.125]], "relaxed_in": "r²SCAN", "starting_structure": "a measured one from the Crystallography Open Database"}, "values": {"host_band_gap_eV": 2.01, "stable_charges": [1, -1], "transition_levels": [{"charges": "+1/-1", "above_valence_band_eV": 1.37, "below_conduction_band_eV": 0.63}]}, "ground_state": {"method": "r²SCAN", "program": "our DFT code", "energy_above_hull_meV_per_atom": 0, "magnetic_order": "none"}, "notes_on_the_results": {"notes": ["VASP then relaxed the perfect cell and two of the defect's structures in DD-RSH-CAM, on the same lattice. The perfect cell's atoms moved by up to 0.09 Å, which gained 0.29 eV, and the defect's structures were given the same moves beforehand. The valence-band top is the perfect cell's highest level, moved by r²SCAN's step from its k-point to the true top. The gap of 2.01 eV is DD-RSH-CAM's by our DFT code on r²SCAN's structure, plus the 0.13 eV by which relaxing widened it at the cell's k-point. DD-RSH-CAM's share of exact exchange falls from 100% at short range to 10% at long range, which is the inverse of the crystal's electronic permittivity, and is half way between at 0.4 Å. In our tests DD-RSH-CAM gives Cu₂O its measured gap, but makes those of CuCl, CuBr and CuI 0.5 to 0.8 eV too wide.", "With r²SCAN, VASP also relaxed the states that are stable or nearly so in a larger supercell, of 128 atoms whose images lie 15.8 Å apart, and corrected them likewise. That changed their energies by −0.01 eV at +1 and +0.02 eV at −1. DD-RSH-CAM wasn't run in that cell, and its energies at those charges are given the same changes.", "As the Fermi level rises through the gap, the defect's charge goes from +1 to −1. (+1/−1) lies 1.37 eV above the valence-band top and 0.63 eV below the conduction-band bottom. It takes more than one electron at once (negative U), and there the charge 0 lies 0.62 eV higher by a hydrogen-like estimate.", "Counting from the valence-band top, the study from r²SCAN's energies, in HSE06's gap of 1.3 eV, has (+1/−1) at 0.94 eV. That puts (+1/−1) 0.41 eV below HSE06's conduction-band bottom.", "At a charge of +1, it has 1 Se at 1.48 Å. At a charge of −1, it has 2 Ga at 1.80 Å.", "The defect's own relaxation in DD-RSH-CAM gained 0.14 eV at +1 and 0.07 eV at −1.", "From H₂ gas at 1000 K and 1 bar, whatever else that would form, H⁺ costs 0.94 eV with the Fermi level at the valence-band top."]}, "run_times": {"this_property": ["Our DFT code, r²SCAN DFPT permittivity and Born charges with their ground state (8 atoms, 245 k-points, 245-point k-mesh for the density and further k-points of its own for the field's response): 45 s on 16 vCPUs (AMD EPYC).", "Our DFT code, RPA@r²SCAN dielectric matrix at one q-point with its ground state (8 atoms, 4 k-points, 728 empty bands, 150 eV screening cutoff): 12 s on 16 vCPUs (AMD EPYC).", "Our DFT code, DD-RSH-CAM single point (8 atoms, 5×5×5 k-mesh): 60 s on 16 vCPUs (AMD EPYC).", "Our DFT code, DD-RSH-CAM's screened stand-in single point with band energies (8 atoms, 5×5×5 k-mesh, bands at 1 k-point): 94 s on 16 vCPUs (AMD EPYC).", "Our DFT code, r²SCAN single point (8 atoms, 75 k-points): 12 s on 4 vCPUs (Intel Xeon).", "Our DFT code, HSE06 single point with band energies (8 atoms, 5×5×5 k-mesh, bands at 1 k-point): 2.5 min on 16 vCPUs (Intel Xeon).", "Our DFT code, r²SCAN single point with band energies (8 atoms, 5×5×5 k-mesh, bands at 4 k-points): 17 s on 4 vCPUs (Intel Xeon).", "Our DFT code, r²SCAN DFPT Γ-point phonons, permittivity and Born charges with their ground state (8 atoms, 245 k-points, 245-point k-mesh for the density and further k-points of its own for the field's response): 2.4 min on 16 vCPUs (Intel Xeon).", "pydefect, finite-size charge corrections, 17 runs: 2 to 3 s each on 4 vCPUs, summing to 42 s.", "Its runs, timed or not, include those on the perfect crystal, and the semilocal search for the defect's structures."]}}